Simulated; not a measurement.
{"material": "amorphous Al₂O₃", "defect": "Ga in place of Al", "method": "These results are calculated by density functional theory, in the hybrid HSE06 unless a key names another functional. The film is modelled by 6 periodic cells, with no surface, which were chosen from 8 for a low energy and a wide gap. First the learned potential PET-MAD-S 1.6 quenched them from the melt at about 60 K/ps, with springs to keep hot anions from pairing. r²SCAN then aged each by keeping whichever of over 100 local disturbances lowered it, and r²SCAN+rVV10 relaxed it to zero stress. Plain r²SCAN then relaxed its atoms once more. Each site is a random Al atom of a cell. The film only relaxes about the defect, and isn't melted or annealed with it, so an impurity that was there during growth may be bonded otherwise. Our plane-wave PAW DFT code relaxed each charge at fixed volume and spin, first in r²SCAN (500 eV) from distorted starts and from the neighbouring charges' structures, and then in HSE06 (450 eV) from the best of those, at the k-point (¼, ¼, ¼), with Γ too for the band edges. Spin–orbit coupling and zero-point motion are left out. Charged cells have Kumagai and Oba's correction, and vertical levels that of Gake et al., both in our own code, with the film's dielectric constants from perturbation theory in r²SCAN, at Γ in one to three of its cells.", "known_error": "In our tests, mostly on vacancies, H and main-group guests in oxides and nitrides, a site's thermodynamic level in HSE06 moved by 0.05 eV in VASP at the same structures (root mean square), by 0.2 in a cell four times as large, and by 0.2 with 60% more starts, which moved a mean of six sites by 0.1. Most hardly moved, and a few by 1 eV or more. Those starts moved HSE06's vertical levels by 0.4 eV, and formation energies in both HSE06 and r²SCAN by 0.2, apart from two sites in Si₃N₄. Where we compared them, HSE06's gaps of such cells lay from about 1.5 eV under measured ones (SiO₂ and AlN) to about 1 over (Nb₂O₅), so whether a level near an edge is in a real film's gap isn't settled.", "check_against_measurements": "In HSE06, eleven vertical levels in amorphous oxides were 0.9 eV from measured absorption, photoemission and detrapping energies (root mean square), which misses our bar of 0.6, though an absorption also has the attraction that these leave out. The error in a change was 1.2 eV, against 2.1 for predicting none. HSE06's thermodynamic levels in two silicate glasses failed against redox potentials in melts: under 80% of pairs were in order, and changes were worse than predicting none. A melt compensates each charge and these cells don't, and the errors follow the defect's charge, by about 1 eV for each unit.", "definitions": "A level is the Fermi level at which two relaxed charges are equal in energy, whatever barrier lies between them. A vertical level keeps the atoms of its first charge, and has no attraction between electron and hole. Each method's edges are its own highest filled and lowest empty levels of the same cell with nothing added. They can be tail states, and they and the film's own traps can lie on the miscoordinated atoms that a fast quench leaves. U is the level at which a charge gains an electron less that at which it loses one. It is given only at sites where every carrier is on or beside the defect, and the spin on the Ga changes in both steps with no bond between anions made or broken, so its mean needn't be the difference of the mean levels. A carrier counts as spread if under about half of it lies in a sphere of 15 atoms' volume. So small a cell can't hold a shallow, hydrogen-like state. A state with no unpaired electron is spin-restricted. Each method has its own state of each charge, which is the lowest that it found, except that one with a spread carrier has to be 0.7 eV lower to count, and one with a carrier trapped elsewhere 0.5 eV. Charges that weren't tried can be lower, as the film itself can trap further carriers. A bond is any contact within 0.45 Å of the covalent radii's sum that no third atom bridges at over 80°. Formation energies have the Fermi level at the method's own valence edge, and exchange atoms with α-Ga and fcc Al. They leave out what the glass itself gained, where undoing the defect shows a gain. If the Ga held all the change, its formal valence would be the charge plus 3. An atom's spin or share is that in its Voronoi cell.", "charges_tried": ["+1", "0", "−1", "−2"], "site": "1 of 6", "place_angstrom": [9.95, 7.95, 9.27], "bonds_of_the_Al_that_was_there_in_r2scan": "O at 1.78, O at 1.79, O at 1.82, O at 1.83, O at 1.94 Å", "the_host_cells_atoms_by_number_of_bonds_in_r2scan": {"Al": {"4": 16, "5": 25, "6": 3}, "O": {"3": 57, "4": 9}}, "structure_before_relaxing_made_from_the_r2scan_host": {"lattice_angstrom": [[10.449, 0.259, -0.019], [0.262, 10.756, 0.165], [-0.018, 0.166, 10.526]], "positions_angstrom": {"Al1": [6.58, 10.98, 6.12], "Al2": [1.52, 3.31, 2.31], "Al3": [10.37, 10.93, 10.51], "Al4": [8.77, 9.14, 6.63], "Al5": [0.96, 8.06, 4.69], "Al6": [7.98, 6.15, 5.68], "Al7": [7.41, 5.79, 0.95], "Al8": [1.61, 1.05, 4.25], "Al9": [8.69, 9.91, 3.99], "Al10": [6.87, 8.11, 9.58], "Al11": [3.22, 6.97, 6.41], "Al12": [0.59, 3.12, 9.96], "Al13": [7.49, 10.69, 8.89], "Al14": [1.97, 8.17, 0.34], "Al15": [7.81, 3.78, 6.49], "Al16": [9.69, 1.61, 2.25], "Al17": [3.84, 7.44, 8.91], "Al18": [6.01, 8.2, 6.85], "Al19": [8.77, 5.45, 8.91], "Al20": [4.64, 2.1, 4.0], "Al21": [2.36, 0.94, 8.54], "Al22": [9.3, 7.01, 3.03], "Al23": [0.28, 5.63, 0.72], "Al24": [6.92, 1.86, 1.5], "Al25": [3.53, 3.02, 10.41], "Al26": [8.29, 2.46, 8.82], "Al27": [2.07, 0.73, 1.0], "Al28": [0.48, 2.52, 6.94], "Al29": [1.43, 8.69, 7.69], "Al30": [2.34, 6.33, 3.1], "Al31": [4.79, 7.46, 1.51], "Al32": [3.37, 9.71, 3.6], "Al33": [5.03, 2.28, 7.23], "Al34": [3.55, 10.23, 6.75], "Al35": [7.92, 4.07, 3.42], "Al36": [2.69, 4.0, 5.0], "Al37": [4.94, 5.2, 5.42], "Al38": [5.03, 4.35, 2.28], "Al39": [3.0, 4.25, 7.91], "Al40": [9.11, 1.53, 5.36], "Al41": [6.05, 3.78, 9.64], "Al42": [5.94, 10.16, 3.1], "Al43": [8.3, 9.64, 1.15], "O44": [1.94, 4.58, 3.37], "O45": [7.37, 9.26, 7.85], "O46": [2.87, 2.28, 4.47], "O47": [5.61, 1.81, 5.51], "O48": [8.24, 3.07, 4.85], "O49": [7.26, 5.09, 9.97], "O50": [0.45, 1.38, 5.6], "O51": [5.01, 6.96, 5.99], "O52": [10.07, 8.86, 7.75], "O53": [2.48, 8.13, 3.67], "O54": [6.75, 4.95, 2.36], "O55": [8.8, 0.74, 9.12], "O56": [8.7, 5.3, 7.07], "O57": [3.09, 5.77, 5.11], "O58": [8.58, 5.74, 4.06], "O59": [0.42, 1.44, 0.49], "O60": [3.13, 1.2, 10.1], "O61": [4.38, 0.35, 3.52], "O62": [6.9, 3.4, 7.97], "O63": [2.2, 10.81, 2.81], "O64": [1.96, 10.34, 7.85], "O65": [0.55, 2.14, 3.14], "O66": [9.4, 3.76, 9.33], "O67": [7.03, 10.84, 1.94], "O68": [7.63, 7.79, 6.01], "O69": [8.44, 10.92, 6.26], "O70": [6.68, 4.94, 5.61], "O71": [0.93, 1.95, 8.52], "O72": [2.21, 3.86, 9.5], "O73": [0.57, 3.97, 1.0], "O74": [9.1, 6.2, 1.45], "O75": [1.55, 7.63, 6.25], "O76": [3.39, 8.48, 7.52], "O77": [3.28, 6.01, 8.01], "O78": [5.64, 2.51, 2.51], "O79": [9.16, 0.23, 1.28], "O80": [1.66, 3.81, 6.61], "O81": [7.11, 9.7, 10.31], "O82": [8.29, 7.22, 9.16], "O83": [4.59, 4.06, 4.02], "O84": [6.38, 7.2, 0.72], "O85": [4.09, 6.06, 2.31], "O86": [1.51, 6.75, 1.33], "O87": [4.86, 3.98, 0.5], "O88": [5.26, 9.76, 6.36], "O89": [4.51, 3.19, 8.81], "O90": [9.11, 2.58, 7.05], "O91": [0.46, 6.75, 3.66], "O92": [5.56, 7.6, 8.55], "O93": [9.7, 9.16, 10.57], "O94": [8.35, 2.8, 2.16], "O95": [4.81, 8.87, 2.59], "O96": [3.57, 1.15, 7.28], "O97": [8.56, 8.64, 2.68], "O98": [4.19, 3.9, 6.51], "O99": [6.98, 2.36, 10.28], "O100": [3.71, 7.99, 10.61], "O101": [1.62, 10.07, 10.91], "O102": [6.21, 0.95, 7.76], "O103": [2.65, 10.26, 5.2], "O104": [9.19, 0.72, 3.74], "O105": [2.79, 2.45, 1.48], "O106": [7.01, 10.05, 4.48], "O107": [9.82, 9.03, 5.05], "O108": [10.35, 6.18, 9.54], "O109": [1.44, 7.9, 9.27], "Ga110": [9.95, 7.95, 9.27]}}, "gap_in_hse06_ev": 5.67, "gap_in_r2scan_ev": 4.57, "levels": [{"charges": "+1/0", "above_valence_edge_in_hse06_ev": 0.33, "below_conduction_edge_in_hse06_ev": 5.34, "above_valence_edge_in_r2scan_ev": -0.22, "notes_on_hse06": ["Here the spin changes on the atoms beside the Ga, and hardly on the Ga itself."]}, {"charges": "0/−1", "above_valence_edge_in_hse06_ev": 5.93, "below_conduction_edge_in_hse06_ev": -0.26, "above_valence_edge_in_r2scan_ev": 5.03, "notes_on_hse06": ["Here it lies above the conduction edge, so charge −1 is at best metastable."]}, {"charges": "−1/−2", "above_valence_edge_in_hse06_ev": 4.93, "below_conduction_edge_in_hse06_ev": 0.74, "above_valence_edge_in_r2scan_ev": 4.14}, {"charges": "0/−2", "above_valence_edge_in_hse06_ev": 5.43, "below_conduction_edge_in_hse06_ev": 0.24, "above_valence_edge_in_r2scan_ev": 4.58}], "vertical_levels": [{"from_charge": "+1", "to_charge": "0", "above_valence_edge_in_hse06_ev": 2.27, "below_conduction_edge_in_hse06_ev": 3.41}, {"from_charge": "−1", "to_charge": "0", "above_valence_edge_in_hse06_ev": 3.61, "below_conduction_edge_in_hse06_ev": 2.07}, {"from_charge": "−2", "to_charge": "−1", "above_valence_edge_in_hse06_ev": 2.97, "below_conduction_edge_in_hse06_ev": 2.71}], "u_by_charge_in_hse06_ev": {"−1": -1.0}, "states_in_hse06": [{"charge": "+1", "unpaired_electrons": 1, "carriers": "on or beside the defect", "lowest_of_the_charges_tried_at_fermi_levels": "below 0.33 eV", "formation_energy_in_r2scan_ev": 3.39, "correction_included_in_hse06_ev": 0.29, "bonds_of_the_added_Ga": "O at 1.82, O at 1.82, O at 1.86, O at 1.93, O at 2.11 Å", "atoms_with_most_spin": [{"atom": "O82", "spin": 0.49, "from_the_added_atom_angstrom": 1.9, "bonds": "Al at 1.77, Ga at 1.93, Al at 2.10 Å"}, {"atom": "O45", "spin": 0.41, "from_the_added_atom_angstrom": 3.0, "bonds": "Al at 1.80, Al at 1.90, Al at 2.13, Al at 2.25 Å"}], "other_minima": [{"uncorrected_energy_over_this_in_hse06_ev": -0.18, "unpaired_electrons": 1, "carriers": "some trapped elsewhere in the film"}, {"uncorrected_energy_over_this_in_hse06_ev": 0.33, "unpaired_electrons": 1}], "unpaired_electrons_tried_in_either_method": [1], "starts": {"HSE06": 4, "r²SCAN": 9}, "largest_force_ev_per_angstrom": 0.019, "relaxed_positions_of_atoms_that_moved_over_0.15_angstrom": {"Al10": [6.69, 8.11, 9.73], "O82": [8.14, 7.39, 9.0], "O108": [10.18, 6.24, 9.55], "O109": [1.6, 7.89, 9.22]}}, {"charge": "0", "unpaired_electrons": 0, "lowest_of_the_charges_tried_at_fermi_levels": "above 0.33 eV and below 5.43 eV", "formation_energy_in_r2scan_ev": 3.17, "bonds_of_the_added_Ga": "O at 1.82, O at 1.83, O at 1.87, O at 1.87, O at 2.28 Å", "unpaired_electrons_tried_in_either_method": [0], "starts": {"HSE06": 1, "r²SCAN": 8}, "largest_force_ev_per_angstrom": 0.037, "relaxed_positions_of_atoms_that_moved_over_0.15_angstrom": {"Al17": [3.68, 7.5, 8.93], "O109": [1.67, 7.88, 9.22]}}, {"charge": "−1", "unpaired_electrons": 1, "carriers": "on or beside the defect", "formation_energy_in_r2scan_ev": 8.19, "correction_included_in_hse06_ev": 0.15, "bonds_of_the_added_Ga": "O at 1.87, O at 1.88, O at 1.89, O at 2.03 Å", "atoms_with_most_spin": [{"atom": "Ga110", "spin": 0.31}, {"atom": "O108", "spin": 0.13, "from_the_added_atom_angstrom": 2.0, "bonds": "Al at 1.77, Al at 1.80, Ga at 2.03 Å"}, {"atom": "O93", "spin": 0.12, "from_the_added_atom_angstrom": 1.9, "bonds": "Al at 1.80, Al at 1.81, Ga at 1.87 Å"}, {"atom": "Al23", "spin": 0.1, "from_the_added_atom_angstrom": 2.6, "bonds": "O at 1.74, O at 1.77, O at 1.80, O at 1.86 Å"}], "unpaired_electrons_tried_in_either_method": [1], "starts": {"HSE06": 1, "r²SCAN": 12}, "largest_force_ev_per_angstrom": 0.025, "relaxed_positions_of_atoms_that_moved_over_0.15_angstrom": {"Al43": [8.16, 9.77, 1.21], "O76": [3.47, 8.48, 7.37], "O79": [8.97, 0.45, 1.26], "O81": [6.93, 9.77, 10.37], "O82": [8.2, 7.15, 9.33], "O93": [9.44, 9.41, 10.61], "O108": [10.37, 6.0, 9.39], "O109": [1.9, 7.82, 9.17], "Ga110": [9.89, 7.96, 9.5]}}, {"charge": "−2", "unpaired_electrons": 0, "carriers": "on or beside the defect", "lowest_of_the_charges_tried_at_fermi_levels": "above 5.43 eV", "formation_energy_in_r2scan_ev": 12.33, "correction_included_in_hse06_ev": 0.64, "bonds_of_the_added_Ga": "O at 1.85, O at 1.93, O at 1.95, Al at 2.42, Al at 2.69 Å", "other_minima": [{"uncorrected_energy_over_this_in_hse06_ev": 0.07, "unpaired_electrons": 0}], "unpaired_electrons_tried_in_either_method": [0, 2], "starts": {"HSE06": 2, "r²SCAN": 20}, "largest_force_ev_per_angstrom": 0.017, "relaxed_positions_of_atoms_that_moved_over_0.15_angstrom": {"Al3": [10.16, 11.09, 10.58], "Al4": [8.86, 9.11, 6.76], "Al12": [0.47, 3.5, 9.82], "Al23": [0.32, 5.79, 0.51], "Al26": [8.12, 2.39, 8.75], "Al43": [8.03, 9.79, 1.23], "O45": [7.46, 9.21, 7.96], "O52": [10.15, 8.87, 7.92], "O59": [0.32, 1.43, 0.6], "O62": [6.79, 3.37, 7.87], "O66": [9.17, 3.6, 9.37], "O67": [6.77, 10.85, 1.95], "O76": [3.53, 8.5, 7.34], "O77": [3.42, 6.01, 7.96], "O79": [8.71, 0.6, 1.21], "O81": [6.84, 9.74, 10.34], "O82": [8.29, 7.11, 9.35], "O86": [1.68, 6.66, 1.36], "O93": [9.3, 9.51, 10.65], "O101": [1.4, 10.02, 10.91], "O108": [10.46, 5.56, 9.34], "O109": [2.01, 7.83, 9.13], "Ga110": [9.93, 8.06, 9.68]}}]}